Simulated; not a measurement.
{"formula": "SrPt4As6", "space_group": "C2/c", "property": "Bader charges", "method": {"name": "r²SCAN, with Bader's analysis of the density", "program": "our DFT code", "known_error": "In our tests on over 100 crystals, our DFT code's and VASP's mean charges of an element differed by 0.01 e in the median, and by about 0.3 e at most, in perchlorates, where our DFT code's match a calculation with all the electrons."}, "notes": ["Sites are numbered by element in the order of the structure's list, and are given only where an element's atoms differ by 0.05 e or more.", "A Bader charge is not an oxidation state: in a salt it's usually smaller, and in an alloy it also counts how the atoms share the space.", "Our own script averages the atoms' charges, and gives any maximum of the density on a bond between two like atoms of a non-metal or metalloid to those atoms.", "The values leave out spin–orbit coupling.", "The remaining notes are on the crystal's structure and ground state.", "The ground state's band edges weren't searched for again with spin–orbit coupling, so its gap with that may be too wide. The ground state's two gaps alone don't show whether spin–orbit coupling has inverted the bands."], "caution": "The crystal's structure or ground state is in some doubt; see the notes after the results.", "values": {"mean_charges_e": {"Sr": 1.48, "Pt": -0.52, "As": 0.1}, "charges_of_unlike_sites_e": {"Pt1": -0.58, "Pt2": -0.34, "Pt3": -0.57}, "mean_basin_volumes_Å3": {"Sr": 17.9, "Pt": 22.4, "As": 18.4}}, "structure": {"cell": {"a": 8.641, "b": 8.371, "c": 12.042, "beta": 90.9}, "sites": [["Sr", "4e", 0, 0.0941, 0.25], ["Pt", "4a", 0, 0, 0], ["Pt", "4b", 0, 0.5, 0], ["Pt", "8f", 0.2158, 0.2099, 0.7503], ["As", "8f", 0.1157, 0.4809, 0.6918], ["As", "8f", 0.1313, 0.2462, 0.9454], ["As", "8f", 0.2484, 0.3709, 0.4436]], "relaxed_in": "r²SCAN", "starting_structure": "a calculated one from the Materials Project"}, "ground_state": {"method": "r²SCAN", "program": "our DFT code", "energy_above_hull_meV_per_atom": 0, "magnetic_order": "none"}, "notes_on_the_results": {"notes": ["The remaining notes are on the crystal's structure and ground state.", "In r²SCAN, a gap as narrow as this crystal's is often half the real one, or less."]}, "run_times": {"this_property": ["Our DFT code, r²SCAN single point with Bader charges (22 atoms, 96 k-points): 21 s on 16 vCPUs (AMD EPYC)."]}}